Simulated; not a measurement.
{"formula": "MoRhPd2", "space_group": "P4mm", "property": "relaxed structure and formation energy", "method": {"name": "r²SCAN", "program": "dft", "known_error": "On alloys and other crystals with few anions or none in our tests, it missed measured formation enthalpies by 0.05 eV per atom and volumes by 1.5% on average. Its competing phases and elements may have used any of our builds. Put on one zero, their energies agreed within 0.13 meV per atom in nine of ten, but about one magnetic run in fifty ended in another state."}, "notes": ["A learned potential took the relaxation's first steps, and DFT finished it. No distortion of lower symmetry was looked for, except any that an order of spins or orbitals brings, so the crystal may be unstable against one.", "The hull is built from a list of measured and predicted phases of these elements, in the same method. Most of those were relaxed by a learned potential and then loosely by DFT, which in a few left the potential's cell as it was.", "In our tests the cohesive energies of 22 transition metals missed by 0.4 eV per atom on average, and a compound carries its elements' errors in proportion.", "The states at the Fermi level are averaged over about 0.1 eV.", "A label such as Pd1 counts that element's sites, in the structure's order.", "The formation energy is relative to bcc Mo, fcc Rh and fcc Pd (ferromagnetic in r²SCAN, unlike the real metal; the moments lower that metal by about 10 meV per Pd atom)."], "structure": {"cell": {"a": 2.749, "c": 7.802}, "sites": [["Mo", "1a", 0, 0, 0], ["Rh", "1b", 0.5, 0.5, 0.2286], ["Pd", "1a", 0, 0, 0.4879], ["Pd", "1b", 0.5, 0.5, 0.7493]], "relaxed_in": "r²SCAN", "before_relaxation": {"source": "a calculated one from the Alexandria database", "space_group": "P4mm", "cell": {"a": 2.772, "c": 7.88}, "sites": [["Mo", "1a", 0, 0, 0], ["Rh", "1b", 0.5, 0.5, 0.2283], ["Pd", "1a", 0, 0, 0.4882], ["Pd", "1b", 0.5, 0.5, 0.7488]]}}, "values": {"formation_energy_eV_per_atom": -0.1, "energy_above_hull_meV_per_atom": 50, "cohesive_energy_eV_per_atom": 4.92, "band_gap_eV": 0.0, "states_at_fermi_level_per_eV_per_atom": 0.81, "unenhanced_sommerfeld_coefficient_mJ_per_K2_per_mol_of_atoms": 1.92, "density_g_per_cm3": 11.6, "volume_Å3_per_atom": 14.74, "magnetic_order": "none", "dimensions_of_bonding": 3, "is_polar": true, "nearest_neighbours_Å": {"Mo–Rh": 2.64, "Pd–Pd": 2.75}, "neighbours": {"Mo": "4 Rh at 2.64 Å, 4 Mo at 2.75 Å and 4 Pd at 2.76 Å [cuboctahedron]", "Rh": "4 Mo at 2.64 Å, 4 Rh at 2.75 Å and 4 Pd at 2.81 Å [cuboctahedron]", "Pd1": "8 Pd (4 at 2.75 and 4 at 2.82 Å) and 4 Rh at 2.81 Å [cuboctahedron]", "Pd2": "8 Pd (4 at 2.75 and 4 at 2.82 Å) and 4 Mo at 2.76 Å [cuboctahedron]"}, "lowest_mixture_of_other_formulas": [{"formula": "MoPd8", "space_group": "I4/mmm", "share_of_atoms": 0.375, "formation_energy_eV_per_atom": -0.092, "structure_is_from": "Alexandria"}, {"formula": "MoRh2", "space_group": "Pnma", "share_of_atoms": 0.375, "formation_energy_eV_per_atom": -0.256, "structure_is_from": "Alexandria"}, {"formula": "MoPd2", "space_group": "Immm", "share_of_atoms": 0.25, "formation_energy_eV_per_atom": -0.079, "structure_is_from": "the Materials Project"}], "energy_above_that_mixture_meV_per_atom": 50}, "notes_on_the_results": {"notes": ["Another structure of this formula, one from the Materials Project in space group R3m, lies 36 meV per atom above the crystal.", "No lower state came from starting with parallel or opposed spins."]}, "run_times": {"relaxation_and_ground_state": ["The learned potential PET-MAD, first guess at the structure, which DFT may not use (4 atoms): 14 s on 4 vCPUs (AMD EPYC).", "r²SCAN single point, 20 runs: from 7 s (4 atoms, 648 k-points, light settings) to 24 s (8 atoms, 400 k-points, spin-polarised, light settings) on 4 vCPUs, summing to 4.4 min.", "r²SCAN relaxation (4 atoms, 600 k-points, 5 steps): 15 s on 4 vCPUs (Intel Xeon).", "r²SCAN relaxation (4 atoms, 3,468 k-points, 5 steps): 14 s on 16 vCPUs (AMD EPYC).", "r²SCAN single point with band energies (4 atoms, 726 k-points, bands at 333 k-points): 18 s on 4 vCPUs (AMD EPYC).", "Together these used 24 vCPU-minutes."]}}